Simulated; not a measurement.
{"formula": "Cs2SbH", "space_group": "Pnma", "property": "spin–orbit splittings at the band edges", "method": {"name": "r²SCAN with spin–orbit coupling", "program": "dft", "known_error": "In our tests on 11 semiconductors with no atom heavier than tellurium, r²SCAN's split-off energies were typically 5% under the measured ones (in Carrier and Wei, arXiv:cond-mat/0403409), while its gaps are usually too narrow, and its spin splittings have had only one test against measurement (Sakano et al., arXiv:1205.3005)."}, "notes": ["The bands, and so the gap, were made self-consistent with spin–orbit coupling, with no atom moved.", "The crystal has an inversion, which with time reversal keeps every level twofold, so no band's spins are split.", "Coordinates of k are in the reciprocal axes of the conventional cell.", "The remaining notes are on the crystal's structure and ground state.", "The gap in r²SCAN+rVV10 is typically 20 to 30% too narrow, by our tests."], "values": {"r²SCAN_gap_without_the_coupling_eV": 1.39, "r²SCAN_gap_with_the_coupling_eV": 1.35, "valence_top_at": "zone-boundary point k = (0, 0, 0.5)", "conduction_bottom_at": "Γ", "valence_spin_splitting_meV": 0, "valence_spin_splitting_coefficient_α_eV_Å": 0, "conduction_spin_splitting_meV": 0, "conduction_spin_splitting_coefficient_α_eV_Å": 0}, "structure": {"cell": {"a": 12.713, "b": 9.281, "c": 6.338}, "sites": [["Cs", "8d", 0.1281, 0.0007, 0.2259], ["Sb", "4c", 0.3777, 0.25, 0.2277], ["H", "4c", 0.2807, 0.25, 0.4217]], "relaxed_in": "r²SCAN+rVV10", "starting_structure": "a guess, made by putting other elements into another crystal's structure, and relaxing or resizing it with learned potentials"}, "ground_state": {"method": "r²SCAN+rVV10", "program": "dft", "energy_above_hull_meV_per_atom": 4, "magnetic_order": "none"}, "notes_on_the_results": {"notes": ["Without the coupling, neither edge is a threefold level that lies clear of the other bands, so no split-off energy is given."]}, "run_times": {"this_property": ["r²SCAN single point, 2 runs (16 atoms): 7 s (12 k-points) and 15 s (48 k-points) on 4 vCPUs (AMD EPYC).", "r²SCAN single point with band energies (16 atoms, 12 k-points, bands at 36 k-points): 9 s on 16 vCPUs (AMD EPYC).", "r²SCAN single point with band energies, 2 runs (16 atoms, 12 k-points): 9 s (bands at 7 k-points) and 13 s (bands at 16 k-points) on 4 vCPUs (AMD EPYC).", "r²SCAN+SOC single point with band energies (16 atoms, 12 k-points, with a search for the band edges over many further k-points): 35 s on 16 vCPUs (Intel Xeon).", "Together these used 15 vCPU-minutes."]}}